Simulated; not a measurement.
{"formula": "Ta2PdSe4S2", "space_group": "C2/m", "property": "plasma frequency and Fermi velocity", "method": {"name": "r²SCAN+rVV10", "program": "The DFT code and BoltzTraP2 26.3.1", "known_error": "In our tests on 28 metals, its plasma frequencies missed the measured ones by 13% in the median and were mostly too high, most of all in the magnets Fe and FeSn, at 1.7 and 2.6 times the measured."}, "notes": ["BoltzTraP2 interpolated the bands from 826 irreducible k-points. The sums over the Fermi surface are at 300 K, without spin–orbit coupling. The plasma frequency is Drude's, unscreened. All electrons are taken to have one mean free path λ, which isn't calculated. Correlations that make electrons heavier are left out."], "caution": "Some of these results are doubtful; see the notes after them.", "values": {"plasma_frequency_eV": 1.79, "rms_fermi_velocity_1e5_m_per_s": 4.02, "resistivity_times_mean_free_path_1e-16_ohm_m2": 72.0, "lowest_plasma_frequency_eV": 0.29, "highest_plasma_frequency_eV": 2.99, "resistivity_times_mean_free_path_along_best_axis_1e-16_ohm_m2": 27.2, "resistivity_times_mean_free_path_along_worst_axis_1e-16_ohm_m2": null}, "structure": {"cell": {"a": 12.446, "b": 3.345, "c": 10.578, "beta": 118.29}, "sites": [["Pd", "2a", 0, 0, 0], ["Ta", "4i", 0.3185, 0, 0.7104], ["Se", "4i", 0.2243, 0, 0.1302], ["Se", "4i", 0.3459, 0, 0.4678], ["S", "4i", 0.0167, 0, 0.2303]], "relaxed_in": "r²SCAN+rVV10", "starting_structure": "a calculated one from the Open Quantum Materials Database"}, "ground_state": {"method": "r²SCAN+rVV10", "program": "dft", "energy_above_hull_meV_per_atom": 19, "magnetic_order": "none"}, "notes_on_the_results": {"notes": ["The plasma frequency is 2.99 eV along b, 0.78 at 3° from the normal to the ab plane and 0.29 at 3° from a, with a root mean square of 1.79. On their own k-mesh, these sums have 0.16 states per eV and atom at the Fermi level.", "The resistivity times λ is 27.2 × 10⁻¹⁶ Ω m² along b, 241 at 3° from the normal to the ab plane and 1500 at 3° from a, with a harmonic mean of 72.0. A product of over 999 isn't given as a value, since it is only rough, and the k-mesh's noise can make it far too low.", "Its free electrons move almost only along one direction. Such a metal often opens a gap by a Peierls distortion, which needs a larger cell or less symmetry than the relaxation allows.", "The remaining notes are on the crystal's structure and ground state.", "The crystal lies 19 meV per atom above another structure of this formula, one from OQMD in space group C2/m too but with its atoms arranged differently."]}, "run_times": {"this_property": ["r²SCAN+rVV10 single point with band energies, 5 runs (9 atoms, 240 k-points): from 7 s (bands at 125 k-points) to 24 s (bands at 826 k-points) on 16 vCPUs, summing to 83 s.", "BoltzTraP2, band interpolation and Boltzmann transport, 3 runs (9 atoms, 4 bands): from 3 s (125 irreducible k-points) to 5 s (826 irreducible k-points) on 4 vCPUs (Intel Xeon), summing to 11 s.", "Together these used 23 vCPU-minutes."]}}